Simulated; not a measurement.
{"formula": "LiTl2CuCl4", "space_group": "Fddd", "property": "orbital make-up of the electronic states", "method": {"name": "r²SCAN+rVV10, with Löwdin's projections of the states", "program": "our DFT code", "known_error": "In our tests on 61 crystals, our DFT code and VASP agreed within 0.05 eV on a centre and 1 point on a share nine times in ten, but another choice of orbitals often changes a share by 10 to 60% of itself, and typically moves a centre by 0.1 eV, or by 0.3 for an early metal's d and 0.7 for a metal's p."}, "notes": ["Our DFT code projects the states on free atoms' orbitals, made orthogonal by Löwdin's method, and our own script averages over energy, so counts and shares are approximate.", "A shell's centre is the mean energy of the middle 80% of its filled states, over all its element's atoms, and its marks are the means around their 10% and 90% points. Its count includes its share of the bonds, so a formally empty shell has one too.", "Energies are from the valence-band top, and states are counted down to −12 eV, or −17 for Tl 6s, Tl 6p and Cl 3p. A shell may have gaps between its marks, so its centre is a mean and needn't be a level. Weight in a distant band can pull a mark far out, and the centre too.", "The shares of the highest filled and the lowest empty state are means over any states that are degenerate with them. Those within 0.3 eV can differ, since a flatter band nearby can outweigh that state.", "The rest of the states lies in shells that aren't named, such as most elements' outer s, or in no orbital, as between the atoms. Most metals' empty p shells aren't projected on, so their neighbours' counts and shares take in part of that weight.", "These states are calculated without spin–orbit coupling, which would split Tl 6p.", "The remaining notes are on the crystal's structure and ground state.", "r²SCAN binds monovalent Cu in halides too weakly against divalent Cu and the metal, by 0.3 to 0.5 eV for each Cu atom in our tests against measurement. So it makes the real CuCl, CuBr and CuI unstable, and halides with less Cu too stable.", "r²SCAN+rVV10 puts Cu's and Ag's filled d levels too high, so such a compound's gap is typically 1 to 2 eV too narrow, and can close.", "With spin–orbit coupling a gap in r²SCAN+rVV10 is usually too narrow, so it needn't be nearer the real one than the gap without."], "structure": {"origin_choice": 2, "cell": {"a": 5.474, "b": 12.597, "c": 22.643}, "sites": [["Li", "8a", 0.125, 0.125, 0.125], ["Tl", "16g", 0.125, 0.125, 0.3038], ["Cu", "8b", 0.125, 0.125, 0.625], ["Cl", "32h", 0.1196, 0.2689, 0.4313]], "relaxed_in": "r²SCAN+rVV10", "starting_structure": "a calculated one from the Alexandria database"}, "values": {"filled_shells": {"Tl 6s": {"electrons_per_atom": 1.9, "centre_eV": -4.59, "lower_mark_eV": -6.1, "upper_mark_eV": -2.3}, "Tl 6p": {"electrons_per_atom": 0.7, "centre_eV": null, "lower_mark_eV": null, "upper_mark_eV": -1.7}, "Cu 3d": {"electrons_per_atom": 9.8, "centre_eV": -0.54, "lower_mark_eV": -3.1, "upper_mark_eV": -0.1}, "Cl 3p": {"electrons_per_atom": 5.6, "centre_eV": -3.45, "lower_mark_eV": -5.0, "upper_mark_eV": -1.8}}, "shares_within_0.3_eV_of_the_valence_band_top_percent": {"Cu 3d": 78, "Cl 3p": 18, "Tl 6p": 1, "Tl 6s": 1, "the rest": 2}, "shares_within_0.3_eV_of_the_conduction_band_bottom_percent": {"Tl 6p": 79, "Cl 3p": 6, "Cu 3d": 1, "the rest": 14}, "shares_of_the_highest_filled_state_percent": {"Cu 3d": 75, "Cl 3p": 22, "Tl 6s": 1, "the rest": 1}, "shares_of_the_lowest_empty_state_percent": {"Tl 6p": 80, "Cl 3p": 4, "Cu 3d": 1, "the rest": 14}}, "ground_state": {"method": "r²SCAN+rVV10", "program": "our DFT code", "energy_above_hull_meV_per_atom": 50, "magnetic_order": "none"}, "notes_on_the_results": {"notes": ["Part of Tl 6p lies far down, among the s bands, which pull its lower mark down to −15.7 eV, and can pull its centre too, which comes out at −5.84 eV, so neither is given as a value."]}, "run_times": {"this_property": ["Our DFT code, r²SCAN+rVV10 single point with density of states (16 atoms, 5×5×5 k-mesh, 12×12×12 k-mesh for the density of states): 75 s on 16 vCPUs (Intel Xeon)."]}}